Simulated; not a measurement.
{"formula": "La2AuGa4Al3", "space_group": "P-4m2", "property": "electric field gradients and quadrupole couplings", "method": {"name": "r²SCAN", "program": "dft", "known_error": "These runs use's own PAW data, which differ from the ground state's."}, "notes": ["The gradients are for atoms at rest. Vzz is the tensor's principal value of largest size. A coupling is the size of eQVzz/h, for the isotope's tabulated quadrupole moment Q (Stone, IAEA, INDC(NDS)-0833, 2021). A site's number counts its element's sites in the structure's order.", "Spin–orbit coupling is left out, which can move the gradients at and beside Au. In our tests it moved some heavy elements' by next to nothing, and Bi's in Bi₂Se₃ by over half."], "values": {"sites": {"La": {"Vzz_1e21_V_per_m2": 2.99, "asymmetry": 0.45, "isotope": "139La", "quadrupole_coupling_size_MHz": 14.9, "highest_NQR_line_MHz": 3.12}, "Au": {"Vzz_1e21_V_per_m2": -12.4, "asymmetry": 0.0, "Vzz_axis": "along c", "isotope": "197Au", "quadrupole_coupling_size_MHz": 164, "highest_NQR_line_MHz": 82.0}, "Ga1": {"Vzz_1e21_V_per_m2": -7.08, "asymmetry": 0.0, "isotope": "69Ga", "quadrupole_coupling_size_MHz": 29.3, "highest_NQR_line_MHz": 14.6}, "Ga2": {"Vzz_1e21_V_per_m2": -7.24, "asymmetry": 0.0, "isotope": "69Ga", "quadrupole_coupling_size_MHz": 29.9, "highest_NQR_line_MHz": 15.0}, "Ga3": {"Vzz_1e21_V_per_m2": -0.55, "asymmetry": 0.46, "isotope": "69Ga", "quadrupole_coupling_size_MHz": 2.26, "highest_NQR_line_MHz": 1.17}, "Al1": {"Vzz_1e21_V_per_m2": -2.14, "asymmetry": 0.0, "isotope": "27Al", "quadrupole_coupling_size_MHz": 7.57, "highest_NQR_line_MHz": 2.27}, "Al2": {"Vzz_1e21_V_per_m2": -0.41, "asymmetry": 0.63, "isotope": "27Al", "quadrupole_coupling_size_MHz": 1.45, "highest_NQR_line_MHz": 0.408}}}, "structure": {"cell": {"a": 4.378, "c": 10.68}, "sites": [["La", "2g", 0, 0.5, 0.2512], ["Au", "1a", 0, 0, 0], ["Ga", "1c", 0.5, 0.5, 0.5], ["Ga", "1d", 0, 0, 0.5], ["Ga", "2g", 0, 0.5, 0.8641], ["Al", "1b", 0.5, 0.5, 0], ["Al", "2g", 0, 0.5, 0.6305]], "relaxed_in": "r²SCAN", "starting_structure": "a calculated one from the Alexandria database"}, "ground_state": {"method": "r²SCAN", "program": "dft", "energy_above_hull_meV_per_atom": 73, "magnetic_order": "none"}, "notes_on_the_results": {"notes": ["By Löwdin's projections in the DFT code, Au's d orbitals hold 9.56 electrons, and dxy + dx²−y² − (dxz + dyz)/2 − dz² is +0.01, with z along the axis of Vzz. These counts move charge from anions to cations, so they compare only between sites with like neighbours, and to about 0.03 electron. A positive imbalance makes Vzz more positive, but uneven p orbitals, which aren't counted, often outweigh it.", "The gradient at Au is less sure than the known error says. Those of linear gold(I) were 11 to 38% too small, and those of square-planar gold(III) up to 1.9 mm/s off, most of all where the measured one is near zero.", "At La, Ga1, Ga2, Ga3, Al1 and Al2, a coarser mesh of k-points may change the gradient by up to a quarter, or by 0.04 × 10²¹ V/m² where it is small."]}, "run_times": {"this_property": ["r²SCAN single point with electric field gradients (10 atoms, 1,960 k-points): 2.7 min on 4 vCPUs (Intel Xeon).", "r²SCAN single point with electric field gradients on a coarser k-mesh as a check (10 atoms, 968 k-points): 38 s on 4 vCPUs (Intel Xeon).", "r²SCAN single point (10 atoms, 432 k-points): 36 s on 4 vCPUs (AMD EPYC).", "Together these used 16 vCPU-minutes."]}}